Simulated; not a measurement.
{"formula": "Ca2Ir2ZnSn3", "space_group": "Cm", "property": "band gap", "method": {"name": "HSE06, without phonons or spin–orbit coupling", "program": "dft", "known_error": "In our tests HSE06 closed several narrow gaps, of up to 0.3 eV, and an optical one of 0.75 eV. A zero can also be false where the real crystal has a lower symmetry."}, "values": {"band_gap_eV": 0.0, "band_gap_with_spin_orbit_eV": null}, "structure": {"cell": {"a": 10.652, "b": 4.307, "c": 7.519, "beta": 89.86}, "sites": [["Ca", "2a", 0, 0, 0], ["Ca", "2a", 0.1336, 0, 0.5227], ["Ir", "2a", 0.2762, 0, 0.0076], ["Ir", "2a", 0.8503, 0, 0.5036], ["Zn", "2a", 0.7246, 0, 0.8088], ["Sn", "2a", 0.4134, 0, 0.7105], ["Sn", "2a", 0.4189, 0, 0.305], ["Sn", "2a", 0.7084, 0, 0.1999]], "relaxed_in": "r²SCAN", "starting_structure": "a calculated one from the Open Quantum Materials Database"}, "ground_state": {"method": "r²SCAN", "program": "dft", "energy_above_hull_meV_per_atom": 15, "band_gap_eV": 0.0, "band_gap_with_spin_orbit_eV": 0.0, "magnetic_order": "none"}, "notes_on_the_results": {"notes": ["HSE06 with spin–orbit coupling wasn't run, since so plain a metal would have no gap with it either."]}, "run_times": {"this_property": ["HSE06 single point with band energies (8 atoms, 96 k-points, bands at 7 k-points): 33 s on 16 vCPUs (AMD EPYC)."]}}